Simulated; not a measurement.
{"material": "amorphous SiO₂/largely crystalline HfO₂ with an oxide layer of 75% P and 25% In", "family": "dipole layers between amorphous silica and largely crystalline hafnia", "design": {"dopant": "P", "codopant": "In", "share": 25}, "added_cations_1e14_per_cm2": {"In": 1.81, "P": 5.44}, "method": "Learned potentials made this structure. NEP89 quenched the two films, and PET-MAD relaxed them, and then, with every mass set to 25 u, melted the middle of the stack at 5000 K, held it at 3200 K for 4.5 ps, cooled it to 1400 K in 9 ps and then to 100 K, and relaxed it. r²SCAN at 500 eV (PAW, Γ point, dipole correction) then relaxed it for up to 12 steps, towards 0.12 eV/Å. Atoms tagged 0 stayed where the potentials put them, and those tagged 2 moved as one body. The undoped stacks' and crystalline oxides' values were calculated beforehand in the DFT code, with the same PAW files. A threshold shift is the vacuum step of a blank, which is the same stack with a layer of HfO₂, less this stack's. In trials with P alone, no chain of bonds joined the silica to the hafnia in 3 of 16 cells. The shift of such a cell is that of two separate faces with the oxide between them, and not of a bonded gate stack.", "check_against_measurements": "This method missed its check: for six elements, differences between mean shifts were 0.32 V off, where 0.25 was allowed and predicting no change gives 0.44. That supports a large change's direction, and not its size. The other quantities are unchecked. No measured shift was compared for In. No measured shift was compared for P.", "limits": "There is no silicon channel, gate metal or fixed charge, and the layer was put at the interface by hand. The potentials have no explicit long-range electrostatics. PET-MAD's energies favour large dipoles more than r²SCAN's do, so it probably exaggerates differences between layers. The slab's free faces can set its gap. The melt's height is fixed by an assumed volume for each oxide, which the added thickness mostly repeats.", "note": "This is one small glass. Its step scatters from glass to glass by 0.6 to 1.2 V, depending on the layer, so only the mean of many is a prediction. A state's shares are as the DFT code divides it among the atoms, and another division would give other shares.", "zero_of_the_shifts": "The blank only adds HfO₂ to HfO₂, which should shift nothing, yet its vacuum step lies 0.26 ± 0.05 V from that of the stack with no layer, for an unknown cause. So the zero of these shifts is unsure by about that much, and those from the blank were mostly more negative than the measured ones.", "threshold_shift_of_all_cells_V": {"mean": -0.354, "standard_error": 0.098, "cells": 124, "mean_from_the_stack_with_no_layer": -0.081}, "r2SCAN": {"vacuum_step_hafnia_less_silica_eV": -2.523, "slab_gap_eV": 3.181, "highest_filled_state_shares": {"O": 0.94, "Si": 0.01, "Hf": 0.03, "In": 0.02, "P": 0.01}, "lowest_empty_state_shares": {"O": 0.42, "Si": 0.0, "Hf": 0.58, "In": 0.0, "P": 0.0}, "threshold_shift_V": 1.023, "largest_force_left_eV_per_angstrom": 0.092, "dopants": {"In": {"effective_coordination_number": 4.28, "oxygen_bond_angstrom": 2.07, "share_of_its_oxygens_on_Si": 0.22, "share_of_its_oxygens_on_Hf": 0.22}, "P": {"effective_coordination_number": 3.93, "oxygen_bond_angstrom": 1.536, "share_of_its_oxygens_on_Si": 0.18, "share_of_its_oxygens_on_Hf": 0.5}}, "Si_O_Si_bridges": 44, "oxygens_on_one_Si": 8, "O_O_bonds": 0}, "structure_from_the_learned_potentials": {"cell_angstrom": [10.5, 10.5, 30.0], "elements": "O Si O O O O Si O O O Si O O O Si O O Si O Si O Si O O O Si O Si Si O Si Si O O O O Si O O O O O Si O O O O O Si Si Si Si O O O O O O O O Si O O Si Si Si O O Si O Si O O Hf O Hf Hf Hf Hf O Hf O Hf Hf O O Hf O Hf O Hf O Hf O O Hf O O O Hf O Hf O O O O O O O O O O Hf O O O O O O O O O O O Hf Hf Hf O Hf O O Hf O O O O Hf O Hf O Hf O O O In O P O O O O O O O P O O P O P O P O O O In P O O O", "tags": "01010000100110100100010101110100001000111101111011010101101111101001001111221122122112121211222211111221222112212122211112221221111212111222212111111111111111111111111111", "positions_angstrom": [[2.121, 7.28, 5.194], [6.347, 9.089, 9.856], [10.264, 1.556, 7.929], [5.11, 3.33, 13.204], [2.691, 8.242, 7.683], [8.355, 8.876, 6.749], [4.831, 10.38, 6.078], [0.05, 10.174, 5.968], [7.666, 0.82, 12.941], [6.27, 8.581, 8.316], [0.687, 0.964, 6.705], [2.881, 9.855, 11.997], [1.544, 2.668, 9.795], [10.127, 7.461, 5.565], [8.009, 7.883, 11.979], [0.096, 8.623, 7.981], [5.405, 4.219, 6.344], [5.122, 5.177, 10.125], [1.073, 3.748, 7.534], [0.381, 2.865, 8.688], [3.674, 9.359, 5.499], [9.425, 2.908, 11.09], [3.021, 3.514, 5.671], [7.053, 7.906, 10.682], [0.8, 4.905, 5.21], [4.436, 2.748, 11.885], [3.125, 8.329, 14.551], [7.889, 1.403, 14.454], [0.868, 6.426, 5.778], [4.66, 3.674, 10.54], [1.425, 3.586, 5.959], [3.498, 0.993, 8.3], [4.831, 1.484, 5.604], [4.603, 10.494, 7.67], [7.199, 10.423, 10.299], [6.742, 6.724, 6.587], [9.913, 8.779, 6.519], [4.023, 2.496, 7.902], [3.202, 0.691, 9.806], [1.766, 4.994, 11.036], [7.097, 7.915, 13.357], [8.211, 3.691, 11.774], [6.857, 8.356, 6.831], [6.989, 5.32, 13.49], [1.584, 7.31, 9.867], [9.656, 3.49, 9.573], [6.504, 5.396, 10.894], [1.055, 6.288, 7.396], [2.448, 6.431, 10.922], [7.633, 5.161, 12.007], [1.317, 7.613, 8.286], [6.306, 6.671, 14.024], [0.813, 2.128, 5.556], [8.894, 9.24, 11.926], [2.126, 0.716, 7.448], [4.881, 1.202, 11.645], [2.814, 2.764, 12.104], [6.137, 9.443, 5.835], [9.242, 1.309, 10.982], [4.0, 6.265, 10.571], [3.962, 10.489, 11.043], [0.238, 3.159, 12.01], [2.456, 7.085, 12.455], [5.452, 5.758, 6.957], [8.223, 0.199, 11.549], [3.242, 7.932, 6.166], [4.287, 6.706, 6.35], [4.866, 9.299, 10.429], [4.372, 2.923, 6.359], [5.309, 5.519, 8.564], [1.64, 3.4, 11.244], [2.798, 5.839, 14.608], [4.559, 1.984, 21.084], [8.528, 5.446, 19.256], [2.566, 3.379, 22.785], [4.316, 4.793, 23.271], [3.995, 5.803, 19.388], [9.039, 2.561, 20.879], [4.316, 10.04, 23.284], [6.07, 5.905, 22.99], [6.162, 7.55, 20.877], [9.565, 3.375, 22.789], [0.816, 4.79, 23.271], [2.539, 8.708, 20.484], [2.24, 4.869, 18.921], [2.566, 0.653, 22.988], [9.374, 8.519, 20.47], [4.315, 8.666, 24.756], [0.885, 6.516, 18.632], [7.812, 3.418, 24.743], [4.92, 2.533, 15.049], [6.315, 6.709, 15.641], [9.567, 2.124, 24.373], [2.565, 8.627, 22.801], [4.312, 3.421, 24.742], [0.817, 10.039, 23.284], [3.622, 1.258, 14.504], [7.808, 9.822, 21.217], [10.476, 5.163, 19.996], [0.737, 3.495, 18.816], [4.037, 10.087, 21.144], [7.818, 4.791, 23.274], [0.816, 6.225, 24.802], [6.016, 8.958, 19.584], [4.317, 0.982, 24.801], [6.063, 3.381, 22.787], [6.064, 8.628, 22.801], [0.708, 2.562, 20.726], [7.896, 4.296, 21.137], [0.817, 0.981, 24.803], [0.819, 3.419, 24.741], [4.147, 7.299, 20.875], [2.566, 7.372, 24.38], [4.223, 4.659, 21.2], [7.822, 6.225, 24.804], [9.566, 0.648, 22.993], [6.068, 0.653, 22.99], [2.708, 7.387, 18.919], [9.062, 3.263, 19.118], [2.825, 2.182, 19.094], [0.748, 7.772, 20.549], [9.567, 5.903, 22.986], [9.564, 8.624, 22.799], [4.316, 6.226, 24.8], [5.865, 3.606, 20.701], [7.815, 10.038, 23.286], [6.066, 2.129, 24.371], [4.936, 3.54, 18.837], [2.514, 1.595, 21.063], [7.175, 1.864, 20.583], [10.182, 4.759, 17.547], [2.567, 2.129, 24.37], [1.284, 10.362, 21.213], [2.565, 5.905, 22.986], [4.887, 6.077, 17.557], [9.771, 10.066, 19.14], [5.869, 0.294, 20.391], [7.816, 0.98, 24.806], [9.568, 7.371, 24.38], [0.816, 8.666, 24.756], [6.068, 7.374, 24.382], [6.133, 5.697, 19.9], [7.812, 8.665, 24.758], [8.125, 6.981, 20.809], [2.537, 10.259, 13.914], [1.802, 4.132, 16.115], [6.053, 5.555, 16.719], [0.176, 10.013, 16.802], [0.556, 9.996, 14.363], [0.459, 1.535, 18.18], [6.482, 1.384, 15.209], [7.355, 5.387, 17.509], [4.745, 6.733, 13.452], [3.925, 2.363, 16.88], [4.199, 2.258, 18.335], [0.452, 1.717, 15.535], [5.683, 4.316, 15.938], [0.47, 0.026, 18.297], [0.286, 5.441, 14.673], [10.403, 0.321, 15.45], [9.452, 7.253, 18.725], [1.524, 5.528, 15.577], [8.867, 0.291, 15.258], [1.784, 9.897, 18.726], [8.708, 6.41, 11.906], [10.067, 3.674, 15.625], [3.272, 7.073, 13.77], [8.583, 2.842, 14.551], [1.466, 6.648, 16.606], [5.078, 1.032, 18.657]]}, "structure_after_r2SCAN": {"cell_angstrom": [10.5, 10.5, 30.0], "elements": "O Si O O O O Si O O O Si O O O Si O O Si O Si O Si O O O Si O Si Si O Si Si O O O O Si O O O O O Si O O O O O Si Si Si Si O O O O O O O O Si O O Si Si Si O O Si O Si O O Hf O Hf Hf Hf Hf O Hf O Hf Hf O O Hf O Hf O Hf O Hf O O Hf O O O Hf O Hf O O O O O O O O O O Hf O O O O O O O O O O O Hf Hf Hf O Hf O O Hf O O O O Hf O Hf O Hf O O O In O P O O O O O O O P O O P O P O P O O O In P O O O", "tags": "01010000100110100100010101110100001000111101111011010101101111101001001111221122122112121211222211111221222112212122211112221221111212111222212111111111111111111111111111", "positions_angstrom": [[2.121, 7.28, 5.194], [6.29, 9.072, 9.861], [10.264, 1.556, 7.929], [5.055, 3.25, 13.237], [2.691, 8.242, 7.683], [8.355, 8.876, 6.749], [4.831, 10.38, 6.078], [0.05, 10.174, 5.968], [7.485, 0.776, 12.904], [6.27, 8.581, 8.316], [0.687, 0.964, 6.705], [2.783, 9.835, 11.955], [1.538, 2.678, 9.797], [10.127, 7.461, 5.565], [7.908, 7.879, 12.05], [0.096, 8.623, 7.981], [5.405, 4.219, 6.344], [5.104, 5.147, 10.118], [1.073, 3.748, 7.534], [0.381, 2.865, 8.688], [3.674, 9.359, 5.499], [9.39, 2.89, 11.099], [3.021, 3.514, 5.671], [6.941, 7.908, 10.76], [0.8, 4.905, 5.21], [4.398, 2.72, 11.884], [3.012, 8.311, 14.55], [7.704, 1.3, 14.429], [0.868, 6.426, 5.778], [4.67, 3.638, 10.544], [1.425, 3.586, 5.959], [3.498, 0.993, 8.3], [4.831, 1.484, 5.604], [4.603, 10.494, 7.67], [7.158, 10.406, 10.265], [6.742, 6.724, 6.587], [9.913, 8.779, 6.519], [4.023, 2.496, 7.902], [3.168, 0.7, 9.799], [1.689, 4.998, 11.047], [7.01, 7.873, 13.447], [8.195, 3.699, 11.788], [6.857, 8.356, 6.831], [6.89, 5.273, 13.497], [1.571, 7.308, 9.861], [9.646, 3.466, 9.584], [6.48, 5.384, 10.89], [1.055, 6.288, 7.396], [2.412, 6.412, 10.91], [7.581, 5.15, 12.027], [1.317, 7.613, 8.286], [6.209, 6.609, 14.066], [0.813, 2.128, 5.556], [8.796, 9.232, 11.975], [2.126, 0.716, 7.448], [4.817, 1.166, 11.652], [2.782, 2.785, 12.102], [6.137, 9.443, 5.835], [9.179, 1.294, 11.03], [3.961, 6.209, 10.574], [3.896, 10.469, 11.033], [0.207, 3.119, 12.02], [2.408, 7.103, 12.422], [5.452, 5.758, 6.957], [8.136, 0.181, 11.545], [3.242, 7.932, 6.166], [4.287, 6.706, 6.35], [4.8, 9.29, 10.405], [4.372, 2.923, 6.359], [5.309, 5.519, 8.564], [1.599, 3.402, 11.247], [2.642, 5.825, 14.545], [4.291, 1.63, 21.095], [8.244, 5.14, 19.305], [2.285, 3.017, 22.791], [4.035, 4.432, 23.277], [3.741, 5.456, 19.37], [8.767, 2.23, 20.866], [4.035, 9.679, 23.29], [5.789, 5.544, 22.996], [5.882, 7.191, 20.906], [9.284, 3.014, 22.795], [0.535, 4.429, 23.277], [2.266, 8.33, 20.482], [2.001, 4.51, 18.897], [2.285, 0.292, 22.994], [9.119, 8.173, 20.465], [4.034, 8.305, 24.762], [0.631, 6.157, 18.574], [7.531, 3.056, 24.749], [4.728, 2.406, 15.03], [6.156, 6.56, 15.695], [9.286, 1.763, 24.379], [2.284, 8.265, 22.807], [4.032, 3.06, 24.748], [0.536, 9.677, 23.29], [3.413, 1.196, 14.413], [7.543, 9.471, 21.225], [10.223, 4.824, 19.99], [0.483, 3.151, 18.848], [3.738, 9.75, 21.142], [7.537, 4.429, 23.28], [0.535, 5.863, 24.808], [5.724, 8.6, 19.622], [4.036, 0.62, 24.807], [5.782, 3.019, 22.793], [5.783, 8.267, 22.807], [0.441, 2.213, 20.762], [7.624, 3.949, 21.163], [0.536, 0.619, 24.808], [0.538, 3.058, 24.747], [3.876, 6.936, 20.898], [2.285, 7.01, 24.386], [3.956, 4.31, 21.214], [7.541, 5.863, 24.81], [9.285, 0.286, 22.999], [5.787, 0.292, 22.996], [2.448, 7.023, 18.934], [8.793, 2.975, 19.126], [2.572, 1.821, 19.087], [0.479, 7.412, 20.558], [9.286, 5.542, 22.992], [9.283, 8.263, 22.805], [4.035, 5.864, 24.806], [5.595, 3.263, 20.705], [7.534, 9.677, 23.292], [5.786, 1.767, 24.377], [4.672, 3.215, 18.85], [2.251, 1.222, 21.054], [6.912, 1.518, 20.566], [10.08, 4.399, 17.5], [2.286, 1.768, 24.376], [0.99, 9.996, 21.22], [2.284, 5.544, 22.992], [4.69, 5.879, 17.599], [9.482, 9.681, 19.101], [5.593, -0.048, 20.378], [7.536, 0.618, 24.812], [9.287, 7.01, 24.386], [0.535, 8.305, 24.762], [5.787, 7.012, 24.388], [5.876, 5.333, 19.927], [7.53, 8.304, 24.763], [7.861, 6.64, 20.827], [2.331, 10.185, 13.853], [1.719, 3.97, 15.858], [5.854, 5.386, 16.734], [-0.1, 9.749, 16.767], [0.367, 9.828, 14.339], [0.173, 1.184, 18.261], [6.3, 1.271, 15.195], [7.141, 5.16, 17.535], [4.652, 6.709, 13.492], [3.705, 2.068, 16.869], [3.946, 1.93, 18.322], [0.298, 1.492, 15.612], [5.451, 4.167, 15.948], [0.185, -0.326, 18.283], [0.106, 5.35, 14.612], [10.197, 0.123, 15.438], [9.194, 6.897, 18.735], [1.379, 5.396, 15.461], [8.671, 0.151, 15.207], [1.482, 9.513, 18.715], [8.629, 6.418, 11.962], [10.012, 3.488, 15.519], [3.174, 7.062, 13.758], [8.443, 2.713, 14.541], [1.281, 6.406, 16.6], [4.824, 0.705, 18.657]]}, "run_times": ["melt and quench of 2 cells with the learned potential PET-MAD, 64 runs (170 atoms): 2,141 to 4,055 s each on 4 vCPUs (AMD EPYC, Intel Xeon).", "r²SCAN relaxation, 128 runs (170 atoms): 120 to 1,456 s each on 16 vCPUs (AMD EPYC, Intel Xeon).", "HSE06 single point, 4 runs (170 atoms): 403 to 1,291 s each on 16 vCPUs (AMD EPYC, Intel Xeon)."]}